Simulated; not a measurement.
{"formula": "Mo4Fe25", "space_group": "I-43m", "property": "magnetocrystalline anisotropy and orbital moments", "method": {"name": "r²SCAN with spin–orbit coupling, by second variation with a local stand-in for r²SCAN's exchange–correlation kernel in the spins' response", "program": "dft", "known_error": "We haven't tested its orbital moments against measurements."}, "notes": ["Orbital moments are means over a site's atoms, within atomic spheres, in second variation, and positive where parallel to the atom's spin.", "The finest k-mesh has 125 points, with 195 empty bands and a smearing of 0.1 eV.", "An element's sites are numbered as they come in the structure.", "The remaining notes are on the crystal's structure and ground state.", "r²SCAN puts the magnetic metals Cr, Fe and Co too low in energy beside many of their compounds, so one that has been made can seem unstable, most of all where that element is among its competing phases.", "r²SCAN can give a metal moments that are too large, or that the real one lacks, and can choose the wrong order."], "values": {"anisotropy_constant_MJ_per_m3": null, "spin_magnetisation_T": 1.99, "orbital_moments_μB": {"spins along a": {"Fe1": 0.062, "Fe2": 0.043, "Fe3": 0.042}}}, "structure": {"cell": {"a": 8.949}, "sites": [["Mo", "8c", 0.181, 0.181, 0.181], ["Fe", "2a", 0, 0, 0], ["Fe", "24g", 0.0943, 0.0943, 0.718], ["Fe", "24g", 0.1372, 0.1372, 0.4592]], "relaxed_in": "r²SCAN", "starting_structure": "a calculated one from the Materials Project"}, "ground_state": {"method": "r²SCAN", "program": "dft", "energy_above_hull_meV_per_atom": 137, "magnetic_order": "ferrimagnetic"}, "notes_on_the_results": {"notes": ["Spin–orbit coupling is added to the collinear state by second variation. In r²SCAN the spin moments within atomic spheres are Mo −0.69, Fe1 3.01, Fe2 2.61, Fe3 2.78 μB.", "The crystal and its order are cubic, so to second order in the coupling no direction is favoured. The fourth-order constant that is left isn't calculated. In a metal it is usually some hundredths of a MJ/m³, but can be much more where an atom has a large orbital moment."]}, "run_times": {"this_property": ["r²SCAN single point with force-theorem magnetic anisotropy (29 atoms, 5×5×5 k-mesh, spin-polarised): 2.7 min on 16 vCPUs (AMD EPYC)."]}}